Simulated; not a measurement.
{"film": "organosilicate glass (SiCOH) with one methyl group to each Si", "guest": "La", "charge": "+1", "method": "Plane-wave PAW DFT in our DFT code, at Γ, in fixed periodic cells with one added atom of the guest. Many starts were proposed by a learned potential, and r²SCAN found every structure here, with a cutoff of 330 eV, coarse grids and a held total spin. Energies are single points at those structures, with a free spin and the program's search for lower electronic states, in r²SCAN, r²SCAN+rVV10 and PBEsol at 570 eV, and in HSE06 and DD-PBE0 at 510 eV. (The cutoffs are smooth, and the program's warnings quote their upper ends, 10% higher.) Another method may prefer another site, spin or path than r²SCAN's. DD-PBE0 is PBE0 with 1/ε∞ of exact exchange, here 0.47. A full shell with a wide gap was tested for a magnetic state only in r²SCAN. There is no spin–orbit coupling, and no thermal or zero-point term. A cell's highest filled and lowest empty Kohn–Sham levels are given where they lie at the guest, shifted for its images, which can put them outside the gap.", "cells": "The film is modelled by 5 periodic cells, with no surface, which were chosen from 12 for a low energy and a wide gap. Each was built from chosen groups, with no dangling bond, by Wooten, Winer and Weaire's bond switching on our own rough springs, at a chosen 1.3 g/cm³, so its chemistry is assumed, and a deposited film has more defects. The learned potential PET-MAD-S 1.6 then relaxed each, with or without a brief anneal, and kept whichever of 70 or more local disturbances lowered it, and r²SCAN+rVV10 relaxed it to zero stress. This record uses 3 of them.", "check_against_measurements": "This film and charge haven't been checked. In the method's main check, which it missed, singly charged ions' barriers in SiO₂ and As₂Se₃ were about a quarter too low. Six looser comparisons were from 56% too low to 31% too high, and four disputed or doubtful measurements were missed by factors of 2 to 9.", "known_errors": "Cells' barriers scatter by a median 21% of their mean. A missed chain leaves a barrier too high, and a missed site too low. Searched twice as hard from another seed, 11 barriers under 2.8 eV moved by a mean of 7% (37% at worst). Higher ones are usually too high: 11 moved by a mean of 12% (39% at worst), mostly downwards. The RPA, at r²SCAN's structures, differed from 113 full shells' barriers by a mean of 4%, and VASP's r²SCAN from 14 barriers by 1%. In cells four times as large, 9 barriers at charge +1 moved by a mean of 1.4%, and 3 other saddles weren't found again. Real films have rarer and deeper traps, and other defects, than a few small cells do.", "film_alone": {"atoms_in_a_cell": {"Si": 22, "C": 22, "O": 33, "H": 66}, "density_g_per_cm3": 1.5, "r²SCAN_permittivity_at_Γ_as_a_median_of_three_cells": {"static": 3.07, "optical": 2.14}, "gap_at_Γ_eV": {"r²SCAN": 6.06, "r²SCAN+rVV10": 5.91, "PBEsol": 5.47, "HSE06": 6.88, "DD-PBE0": 9.55}}, "definitions": "A cell's barrier is the highest top on the lowest chain of hops found that takes the guest from its lowest site to a site at least 10 Å away, and counts from the lowest site. The search, in r²SCAN, pulled the guest from the low sites in many directions, ran elastic bands between some of them, converged the saddles that mattered, and relaxed to both sides of each. The other methods were run only at the first site and r²SCAN's one or two highest tops, so they can miss their own highest. It's that atom's own barrier, with no field and no other defect. The charge is the whole cell's, and the barrier has no correction for its images. The film's strain energy is that of its atoms as they stand, with the guest taken away, over the untouched film. Its lasting change compares the last site with the first, each emptied and relaxed. Two of the film's atoms count as bonded up to 0.33 Å over their covalent radii's sum, unless both are Si, Ge, B or P and they share two or more N, O or C neighbours. A bond is listed as broken or made only if their distance also changes by over 0.5 Å, and a metal's contacts with metals, Si or Ge aren't listed.", "this_charge's_mean_energy_over_the_stablest_at_mid-gap_eV": {"r²SCAN": 0.0, "HSE06": 0.0}, "mean_barrier_eV": {"r²SCAN": 3.94, "r²SCAN+rVV10": 3.92, "PBEsol": 3.53, "HSE06": 4.03, "DD-PBE0": 4.2}, "methods_spread_percent_of_r²SCAN's": 17, "methods_agree_on_the_cells'_order": false, "rates": {"about": "log₁₀ of the rate a second of such a move, from each method's mean barrier, with an assumed prefactor of 10¹³ a second, no field, and the film and the charge unchanged. An error of 0.2 eV is 1.5 powers of ten at 400 °C.", "100 °C": {"r²SCAN": -40.2, "r²SCAN+rVV10": -39.9, "PBEsol": -34.7, "HSE06": -41.4, "DD-PBE0": -43.7, "r²SCAN's_slowest_and_fastest_cells": [-45.2, -36.6]}, "400 °C": {"r²SCAN": -16.5, "r²SCAN+rVV10": -16.3, "PBEsol": -13.4, "HSE06": -17.2, "DD-PBE0": -18.4, "r²SCAN's_slowest_and_fastest_cells": [-19.2, -14.5]}}, "by_cell": {"cell 1": {"search": "443 pulls (67 of them drawing together atoms of the film that had lost a bond) and 14 bands met 319 sites and 15 converged saddles, in 31,184 force calls, of which the last 15,292 gained little or nothing.", "barrier_eV": {"r²SCAN": 3.67, "r²SCAN+rVV10": 3.64, "PBEsol": 3.4, "HSE06": 3.87, "DD-PBE0": 4.07}, "r²SCAN": {"lowest_site": {"film's_bonds_changed": {"broken": {"Si–O": 1}}, "neighbours_Å": "O 2.16, O 2.44, O 2.47, O 2.56, O 2.66, O 2.67, O 2.76", "guest's_Bader_charge_e": 2.23, "cell's_moment_μB": 0, "highest_filled_level": {"over_the_film's_valence_edge_eV": 1.71, "share_on_the_guest": 0.01}, "lowest_empty_level": {"over_the_film's_valence_edge_eV": 4.24, "share_on_the_guest": 0.92}, "film's_strain_energy_eV": 8.69}, "highest_top": {"distance_from_the_lowest_site_Å": 2.0, "film's_bonds_changed_since_then": {"broken": {"Si–O": 1}, "made": {"Si–Si": 1}}, "neighbours_Å": "O 2.14, O 2.50, O 2.61, O 2.73, O 2.75, O 2.84, O 2.85, O 2.90, O 3.32", "guest's_Bader_charge_e": 2.25, "cell's_moment_μB": 0, "lowest_empty_level": {"over_the_film's_valence_edge_eV": 3.75, "share_on_the_guest": 0.93}, "film's_strain_energy_eV": 13.37}, "hops": [{"top_is": "the highest point of a pull or a band, as no saddle converged", "neighbours_at_the_top_Å": "O 2.14, O 2.50, O 2.61, O 2.73, O 2.75, O 2.84, O 2.85, O 2.90, O 3.32", "neighbours_there_Å": "O 2.19, O 2.42, O 2.49, O 2.67, O 2.67, O 2.75, O 2.77, O 2.93, O 3.14", "guest_moves_Å": 1.4, "film's_largest_move_Å": 2.3}, {"top_is": "the highest point of a pull or a band, as no saddle converged", "neighbours_at_the_top_Å": "O 2.50, O 2.52, O 2.54, O 2.58, O 2.62, O 2.75, O 2.78, O 3.30", "neighbours_there_Å": "O 2.19, O 2.79, O 2.79, O 2.80, O 2.84, O 2.88, O 2.88, Si 2.94, O 3.00, O 3.11", "guest_moves_Å": 1.2, "film's_largest_move_Å": 2.7, "lesser_sites_passed": 1}, {"top_is": "the highest point of a pull or a band, as no saddle converged", "neighbours_at_the_top_Å": "O 2.21, O 2.23, O 2.66, O 2.66, O 2.78, O 3.05, Si 3.08, O 3.23", "neighbours_there_Å": "O 2.17, O 2.65, O 2.66, O 2.68, O 2.74, Si 2.88, O 2.90, O 2.91", "guest_moves_Å": 1.3, "film's_largest_move_Å": 3.4, "lesser_sites_passed": 1}, {"neighbours_at_the_top_Å": "O 2.47, Si 2.66, O 2.70, O 2.73, O 2.79, H 2.83, H 2.88, H 2.96", "neighbours_there_Å": "O 2.17, O 2.41, O 2.70, O 2.82, O 3.01", "guest_moves_Å": 2.1, "film's_largest_move_Å": 4.0, "lesser_sites_passed": 2}, {"top_is": "the highest point of a pull or a band, as no saddle converged", "neighbours_at_the_top_Å": "H 2.44, O 2.50, H 2.57, H 2.70, O 2.80, H 2.88, O 3.30", "neighbours_there_Å": "H 2.08, C 2.52, O 2.58, O 2.62, H 2.65, O 2.77", "guest_moves_Å": 6.9, "film's_largest_move_Å": 3.7, "lesser_sites_passed": 3}, {"top_is": "the highest point of a pull or a band, as no saddle converged", "neighbours_at_the_top_Å": "H 2.03, O 2.51, H 2.52, O 2.62, H 2.71, H 2.77, O 2.78, O 2.84", "neighbours_there_Å": "H 2.16, O 2.17, O 2.63, O 2.64, O 2.69, O 2.71, H 2.72", "guest_moves_Å": 6.7, "film's_largest_move_Å": 5.4, "lesser_sites_passed": 1}], "film's_bonds_changed_at_the_end": {"broken": {"Si–O": 1, "C–H": 1}, "made": {"Si–O": 1, "Si–C": 1}}, "lasting_change_in_the_film_eV": 1.59}}, "cell 2": {"search": "1005 pulls (174 of them drawing together atoms of the film that had lost a bond) and 20 bands met 654 sites and 31 converged saddles, in 67,150 force calls, of which the last 14,576 gained little or nothing. It had gone on from a lower site that was found after it first ended.", "barrier_eV": {"PBEsol": 3.89, "HSE06": 4.33, "DD-PBE0": 4.45}, "r²SCAN": {"lowest_site": {"film's_bonds_changed": {"broken": {"Si–O": 3, "C–H": 1}, "made": {"Si–C": 1, "Si–H": 1, "Si–O": 1}}, "neighbours_Å": "O 2.16, O 2.19, O 2.64, O 2.67, O 2.68, O 2.83, H 2.88", "guest's_Bader_charge_e": 2.21, "cell's_moment_μB": 0, "lowest_empty_level": {"over_the_film's_valence_edge_eV": 4.35, "share_on_the_guest": 0.85}, "film's_strain_energy_eV": 9.67, "atoms_within_3.6_Å_of_the_guest_xyz": "O 0.68 -1.71 1.13; O 1.79 1.07 -0.66; O -0.70 2.34 1.00; O 0.01 -2.08 -1.67; O 0.92 0.98 2.32; O 0.68 0.15 -2.75; H -2.40 -0.66 -1.46; Si 1.99 1.08 -2.26; O -2.03 2.48 -1.17; Si 0.31 2.51 2.30; Si 0.18 -1.35 -3.15"}, "highest_top": {"distance_from_the_lowest_site_Å": 5.3, "film's_bonds_changed_since_then": {"broken": {"Si–O": 2, "Si–H": 1}, "made": {"Si–O": 3, "Si–H": 1}}, "neighbours_Å": "O 2.07, H 2.18, O 2.52, H 2.67, O 2.71, H 2.89, H 2.93, H 2.93, H 2.94", "guest's_Bader_charge_e": 2.12, "cell's_moment_μB": 0, "lowest_empty_level": {"over_the_film's_valence_edge_eV": 3.47, "share_on_the_guest": 0.87}, "film's_strain_energy_eV": 10.94, "atoms_within_3.6_Å_of_the_guest_xyz": "O -0.76 1.87 -0.48; H 1.56 -0.70 -1.35; O 1.99 1.47 -0.48; H 0.93 1.35 2.11; O -1.88 -1.95 0.10; H -1.67 0.19 2.35; H 1.59 -0.29 2.44; H -0.33 -0.96 2.75; H -1.04 -0.87 -2.61; C 1.84 0.75 2.21; H -2.46 -0.04 -1.89; C -1.42 -0.84 2.65; Si 3.01 0.98 0.77; Si 2.84 0.38 -1.58; C -2.11 -0.95 -2.39; O 3.50 -0.31 -0.10; Si -0.62 3.20 -1.43; Si -2.29 -2.18 1.70"}, "hops": [{"top_eV": 2.16, "top_is": "the highest point of a pull or a band, as no saddle converged", "next_site_eV": 0.08, "neighbours_there_Å": "O 2.16, O 2.21, O 2.62, O 2.67, O 2.69, O 2.73, H 2.86", "guest_moves_Å": 0.1, "film's_largest_move_Å": 2.0, "lesser_sites_passed": 1}, {"top_eV": 3.92, "neighbours_at_the_top_Å": "O 2.11, H 2.51, O 2.53, H 2.54, O 2.70, O 2.70, H 2.86, H 2.89", "next_site_eV": 1.9, "neighbours_there_Å": "O 2.14, O 2.19, O 2.62, O 2.75, O 2.76, H 2.85", "guest_moves_Å": 4.5, "film's_largest_move_Å": 5.2, "lesser_sites_passed": 7}, {"top_eV": 4.29, "top_is": "the highest point of a pull or a band, as no saddle converged", "neighbours_at_the_top_Å": "O 2.08, O 2.16, H 2.61, O 2.63, H 2.73, H 2.97", "next_site_eV": 2.63, "neighbours_there_Å": "O 2.10, O 2.15, O 2.65, H 2.70, O 2.78, H 2.84, H 2.85, H 2.87", "guest_moves_Å": 0.7, "film's_largest_move_Å": 5.1, "lesser_sites_passed": 1}, {"top_is": "the highest point of a pull or a band, as no saddle converged", "neighbours_at_the_top_Å": "O 2.07, H 2.18, O 2.52, H 2.67, O 2.71, H 2.89, H 2.93, H 2.93, H 2.94", "next_site_eV": 1.71, "neighbours_there_Å": "O 2.10, O 2.18, H 2.54, H 2.72, O 2.80, H 2.83, O 2.99", "guest_moves_Å": 0.7, "film's_largest_move_Å": 3.9}, {"top_eV": 4.15, "top_is": "the highest point of a pull or a band, as no saddle converged", "neighbours_at_the_top_Å": "O 2.10, O 2.28, O 2.50, H 2.53, H 2.58, H 2.69, H 2.75", "next_site_eV": 1.9, "neighbours_there_Å": "O 2.16, O 2.18, O 2.60, O 2.65, H 2.79, H 2.90, H 2.92, O 3.30", "guest_moves_Å": 3.1, "film's_largest_move_Å": 4.4, "lesser_sites_passed": 5}, {"top_eV": 4.2, "top_is": "the highest point of a pull or a band, as no saddle converged", "neighbours_at_the_top_Å": "O 2.15, O 2.34, H 2.53, H 2.62, H 2.62, H 2.72, O 2.83, O 3.26", "next_site_eV": 2.16, "neighbours_there_Å": "O 2.14, O 2.17, H 2.76, H 2.78, H 2.82, O 2.87, H 2.92, H 2.94", "guest_moves_Å": 6.0, "film's_largest_move_Å": 4.3, "lesser_sites_passed": 3}], "film's_bonds_changed_at_the_end": {"broken": {"Si–O": 2, "Si–H": 1}, "made": {"Si–H": 1, "Si–O": 2}}, "lasting_change_in_the_film_eV": 0.71}}, "cell 3": {"search": "5 paths that a learned potential proposed, 187 pulls (22 of them drawing together atoms of the film that had lost a bond) and 6 bands met 201 sites and 20 converged saddles, in 15,235 force calls, of which the last 8,041 gained little or nothing.", "barrier_eV": {"r²SCAN+rVV10": 3.8, "PBEsol": 3.3, "HSE06": 3.9, "DD-PBE0": 4.09}, "r²SCAN": {"lowest_site": {"film's_bonds_changed": {"broken": {"Si–O": 1}}, "neighbours_Å": "O 2.13, O 2.67, O 2.68, O 2.71, O 2.76, Si 2.93, O 3.01", "guest's_Bader_charge_e": 2.03, "cell's_moment_μB": 0, "highest_filled_level": {"over_the_film's_valence_edge_eV": 1.2, "share_on_the_guest": 0.19}, "lowest_empty_level": {"over_the_film's_valence_edge_eV": 3.89, "share_on_the_guest": 0.86}, "film's_strain_energy_eV": 6.71}, "highest_top": {"distance_from_the_lowest_site_Å": 8.8, "film's_bonds_changed_since_then": {"broken": {"Si–O": 1}, "made": {"Si–O": 1}}, "neighbours_Å": "O 2.20, O 2.41, O 2.48, O 2.49, O 2.50, O 2.71, H 2.90, O 2.98", "guest's_Bader_charge_e": 2.16, "cell's_moment_μB": 0, "lowest_empty_level": {"over_the_film's_valence_edge_eV": 3.24, "share_on_the_guest": 0.81}, "film's_strain_energy_eV": 9.54}, "hops": [{"top_eV": 2.26, "top_is": "the highest point of a pull or a band, as no saddle converged", "neighbours_at_the_top_Å": "O 2.14, O 2.48, O 2.54, O 2.67, O 2.98", "next_site_eV": 0.12, "neighbours_there_Å": "O 2.13, O 2.53, O 2.67, O 2.83, O 2.84, O 3.12", "guest_moves_Å": 0.3, "film's_largest_move_Å": 1.5}, {"top_eV": 1.94, "top_is": "the highest point of a pull or a band, as no saddle converged", "neighbours_at_the_top_Å": "O 2.04, O 2.50, O 2.64, H 2.69, H 2.80, H 2.87, H 2.94", "next_site_eV": 0.76, "neighbours_there_Å": "O 2.12, O 2.41, O 2.42, O 2.68, O 2.71, H 2.91, H 2.93, H 2.94, H 2.96", "guest_moves_Å": 4.2, "film's_largest_move_Å": 3.3, "lesser_sites_passed": 3}, {"top_eV": 3.5, "neighbours_at_the_top_Å": "O 2.42, O 2.56, H 2.63, O 2.66, O 2.66, O 2.68, H 2.72", "next_site_eV": 1.25, "neighbours_there_Å": "O 2.15, O 2.59, O 2.66, O 2.75, O 2.77, H 2.85, Si 2.88, H 2.90", "guest_moves_Å": 1.2, "film's_largest_move_Å": 3.4}, {"neighbours_at_the_top_Å": "O 2.60, O 2.62, O 2.72, H 2.75, O 2.76, H 2.79, Si 2.81, H 2.91, O 2.98", "next_site_eV": 1.35, "neighbours_there_Å": "O 2.12, O 2.44, O 2.76, H 2.78, H 2.79, H 2.87, O 2.98", "guest_moves_Å": 0.9, "film's_largest_move_Å": 2.5}, {"top_eV": 3.01, "top_is": "the highest point of a pull or a band, as no saddle converged", "neighbours_at_the_top_Å": "O 2.05, O 2.32, H 2.82, O 3.31", "next_site_eV": 0.77, "neighbours_there_Å": "O 2.12, O 2.65, O 2.65, O 2.72, H 2.84, H 2.90, Si 2.90", "guest_moves_Å": 3.6, "film's_largest_move_Å": 3.5, "lesser_sites_passed": 1}, {"top_is": "the highest point of a pull or a band, as no saddle converged", "neighbours_at_the_top_Å": "O 2.20, O 2.41, O 2.48, O 2.49, O 2.50, O 2.71, H 2.90, O 2.98", "next_site_eV": 1.99, "neighbours_there_Å": "O 2.16, O 2.42, O 2.66, O 2.73, O 2.78, O 2.83", "guest_moves_Å": 6.3, "film's_largest_move_Å": 5.2, "lesser_sites_passed": 1}], "film's_bonds_changed_at_the_end": {"broken": {"Si–O": 1}, "made": {"Si–O": 1}}, "lasting_change_in_the_film_eV": 4.32}}}, "doubts": ["Some of these results are doubtful; see the notes after them."], "notes_on_the_results": {"doubts": ["The highest top in cell 1 is the highest point of a pull or a band, as no saddle converged, so it's rough.", "In cell 1 the guest leaves the film damaged, so a lower way probably exists, which may be a collective one.", "The highest top in cell 2 is the highest point of a pull or a band, as no saddle converged, so it's rough.", "In cell 2 the guest leaves the film damaged, so a lower way probably exists, which may be a collective one.", "At the highest top in cell 3, in r²SCAN, r²SCAN+rVV10, PBEsol and HSE06, an electron lies in the film, away from the guest.", "The highest top in cell 3 is the highest point of a pull or a band, as no saddle converged, so it's rough.", "In cell 3 the guest leaves the film damaged, so a lower way probably exists, which may be a collective one."]}, "run_times": ["further relaxations at one charge, in r²SCAN at the searches' cutoff, in our DFT code, 3 runs (144 atoms): 1,734 to 2,387 s each on 8 vCPUs (AMD EPYC).", "a stretch of the search for hops, in r²SCAN at the searches' cutoff, in our DFT code, 5 runs (144 atoms): 1,158 to 7,565 s each on 8 vCPUs (AMD EPYC, Intel Xeon).", "searches for saddles and their ends with a learned potential, and not DFT, 8 runs (144 atoms): 541 to 1,208 s each on one shared H100.", "a stretch of the search for hops, in r²SCAN at the searches' cutoff, in our DFT code, 9 runs (144 atoms): 894 to 9,390 s each on 16 vCPUs (AMD EPYC, Intel Xeon, Intel Xeon 6975P-C).", "a stretch of the search for hops, in r²SCAN at the searches' cutoff, in our DFT code, 4 runs (144 atoms): 302 to 2,586 s each on one H100.", "single points in r²SCAN, with the search for lower states, in our DFT code, 13 runs (143 to 144 atoms): 50 to 2,387 s each on 8 vCPUs (AMD EPYC, AMD EPYC 9755, Intel Xeon).", "single points in r²SCAN, then r²SCAN+rVV10, then PBEsol, with the search for lower states, in our DFT code, 7 runs (144 atoms): 176 to 454 s each on 8 vCPUs (AMD EPYC 9755, Intel Xeon).", "single points in HSE06, then DD-PBE0, with the search for lower states, in our DFT code (144 atoms): 733 s on 16 vCPUs (Intel Xeon).", "single points in HSE06, then DD-PBE0, with the search for lower states, in our DFT code, 6 runs (144 atoms): 29 to 41 s each on one H100.", "relaxations of the film with the guest taken out, in r²SCAN at the searches' cutoff, in our DFT code, 4 runs (143 atoms): 559 to 1,745 s each on 4 vCPUs (AMD EPYC 9755, Intel Xeon).", "saddles from proposed paths, in r²SCAN at the searches' cutoff, in our DFT code (144 atoms): 7,813 s on 8 vCPUs (Intel Xeon)."]}